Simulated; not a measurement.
{"formula": "Ba3Zn4Sn2", "space_group": "C2/m", "property": "Mössbauer parameters", "of": {"nucleus": "119Sn"}, "method": {"name": "r²SCAN", "program": "dft", "known_error": "In our tests its isomer shifts missed 27 measured ones by 0.12 mm/s on average, and its splittings were typically a quarter off, and too large for tin(II)."}, "notes": ["The parameters are for atoms at rest. Velocities are for the γ ray of 23.87 keV. The splitting has the sign of eQVzz, for the excited level's tabulated quadrupole moment Q of −132 mb (Stone, IAEA, INDC(NDS)-0833, 2021).", "The hyperfine field rests on the calculated magnetic order, leaves out its orbital and dipolar parts, and isn't given as a value. At Sb in Pd₂MnSb it was 15% too large (Phys. Rev. C 13, OSTI 7362589).", "The isomer shift is against CaSnO₃ or SnO₂, from the density at the nucleus by a straight line that is fitted to the measured shifts of 27 sites. How well it ranks similar crystals hasn't been tested.", "Spin–orbit coupling is left out, which can move the gradients at and beside Sn. In our tests it moved some heavy elements' by next to nothing, and Bi's in Bi₂Se₃ by over half.", "The gradients are those of the magnetic state, whose order, uneven filling of the orbitals or slight distortion can give a site a gradient or an asymmetry that the structure's symmetry forbids."], "caution": "The crystal's structure or ground state is in some doubt; see the notes after the results.", "values": {"sites": {"Sn": {"isomer_shift_mm_per_s": 1.88, "quadrupole_splitting_mm_per_s": 0.47, "Vzz_1e21_V_per_m2": -5.31, "asymmetry": 0.64, "Vzz_axis": "at 87° to its shortest bond (to Zn)", "contact_hyperfine_field_T": null}}}, "structure": {"cell": {"a": 12.709, "b": 4.642, "c": 9.509, "beta": 99.33}, "sites": [["Ba", "2a", 0, 0, 0], ["Ba", "4i", 0.3349, 0, 0.334], ["Zn", "4i", 0.0533, 0, 0.3927], ["Zn", "4i", 0.2742, 0, 0.9464], ["Sn", "4i", 0.3879, 0, 0.7226]], "relaxed_in": "r²SCAN", "starting_structure": "a guess, made by putting other elements into a known structure and scaling its cell"}, "ground_state": {"method": "r²SCAN", "program": "dft", "energy_above_hull_meV_per_atom": 65, "magnetic_order": "ferromagnetic"}, "notes_on_the_results": {"notes": ["At Sn the calculation gives a contact hyperfine field of +0.4 T, counted as positive along the crystal's net spin moment.", "By Löwdin's projections, Sn's valence shell holds 1.50 s and 3.63 p electrons, of which the p orbital along the axis of Vzz holds 1.24 electrons, and the two across it 1.20 each on average. These counts move charge from anions to cations, so they compare only between sites with like neighbours, and to about 0.03 electron. In our tests an imbalance of under 0.2 electron followed the gradient poorly. In a few test crystals an s electron was worth about +3.6 mm/s of shift, and a p electron −0.4.", "The remaining notes are on the crystal's structure and ground state.", "DFT often gives a metal weak moments that the real one lacks, so this one's may not be real."]}, "run_times": {"this_property": ["r²SCAN single point with electric field gradients, 2 runs (9 atoms, spin-polarised): 58 s (750 k-points) and 3.2 min (1,620 k-points) on 16 vCPUs (AMD EPYC).", "r²SCAN single point (9 atoms, 384 k-points, spin-polarised): 66 s on 16 vCPUs (AMD EPYC).", "Together these used 84 vCPU-minutes."]}}